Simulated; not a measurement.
{"formula": "Hg3Te2Br2", "space_group": "I2_13", "property": "effective masses", "method": {"name": "r²SCAN+rVV10 without spin–orbit coupling or phonons, as the bare bands' conductivity masses, averaged over each edge's carriers at 300 K", "program": "The DFT code and BoltzTraP2 26.3.1", "known_error": "In our tests against HSE06 with spin–orbit coupling, r²SCAN's mean masses were 8% off for the electrons of 12 semiconductors and 13% off for the holes of nine, which were mostly too light."}, "notes": ["The distance to the next band is the least at one k-point, among the states within 0.1 eV of the edge.", "Spin–orbit coupling on its heavy atoms can change the masses markedly.", "Coordinates of k are in the reciprocal axes of the conventional cell.", "The remaining notes are on the crystal's structure and ground state.", "The gap in r²SCAN+rVV10 is typically 20 to 30% too narrow, by our tests."], "structure": {"cell": {"a": 9.574}, "sites": [["Hg", "12b", 0.3084, 0, 0.25], ["Te", "8a", 0.2794, 0.2794, 0.2794], ["Br", "8a", 0.0199, 0.0199, 0.0199]], "relaxed_in": "r²SCAN+rVV10", "starting_structure": "a measured one from the Crystallography Open Database"}, "values": {"electron_mass_mₑ": 0.49, "electron_density_of_states_mass_mₑ": 1.2, "effective_density_of_conduction_states_at_300_K_per_cm3": 3.2e+19, "conduction_bottom_at": "Γ", "distance_to_the_next_conduction_band_eV": 0.0, "hole_mass_mₑ": 1.7, "hole_density_of_states_mass_mₑ": 7.3, "effective_density_of_valence_states_at_300_K_per_cm3": 5e+20, "valence_top_at": "near k = (0.5, 0.37, 0)", "distance_to_the_next_valence_band_eV": 0.03}, "ground_state": {"method": "r²SCAN+rVV10", "program": "dft", "energy_above_hull_meV_per_atom": 0, "magnetic_order": "none"}, "notes_on_the_results": {"notes": ["Two bands meet at the conduction bottom."]}, "run_times": {"this_property": ["r²SCAN+rVV10 single point with band energies, 2 runs (14 atoms, 3×3×3 k-mesh): 14 s (bands at 1 k-point) and 26 s (bands at 11 k-points) on 4 vCPUs (AMD EPYC).", "r²SCAN+rVV10 single point with band energies, 5 runs (14 atoms, 3×3×3 k-mesh): from 31 s (bands at 86 k-points) to 83 s (bands at 320 k-points) on 16 vCPUs (AMD EPYC), summing to 4.7 min.", "BoltzTraP2, band interpolation and Boltzmann transport (14 atoms, 14 bands, 555 irreducible k-points): 15 s on 4 vCPUs (AMD EPYC).", "Together these used 79 vCPU-minutes."]}}